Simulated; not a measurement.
{"formula": "Ta2NiS6", "space_group": "C2/m", "property": "relaxed structure and formation energy", "method": {"name": "r²SCAN+rVV10", "program": "dft", "known_error": "On layered crystals in our tests, it missed measured formation enthalpies by 0.08 eV per atom and volumes by 1.9% on average. Its competing phases and elements may have used one too. Put on one zero, their energies agreed within 0.13 meV per atom in nine of ten, but about one magnetic run in fifty ended in another state."}, "notes": ["A learned potential took the relaxation's first steps, and DFT finished it. No distortion of lower symmetry was looked for, except any that an order of spins or orbitals brings, so the crystal may be unstable against one.", "The values with spin–orbit coupling rest on a further run, with no atom moved. All the others leave it out.", "The hull is built from a list of measured and predicted phases of these elements, in the same method. Most of those were relaxed by a learned potential and then loosely by DFT, which in a few left the potential's cell as it was.", "In our tests the cohesive energies of 22 transition metals missed by 0.4 eV per atom on average, and a compound carries its elements' errors in proportion.", "The states at the Fermi level are averaged over about 0.1 eV.", "A label such as S1 counts that element's sites, in the structure's order.", "The formation energy is relative to ferromagnetic fcc Ni, bcc Ta and orthorhombic S₈.", "Our list of phases has no other structure of this formula, so none was compared."], "values": {"formation_energy_eV_per_atom": -0.981, "energy_above_hull_meV_per_atom": 0, "cohesive_energy_eV_per_atom": 5.43, "band_gap_eV": 0.0, "states_at_fermi_level_per_eV_per_atom": 0.13, "unenhanced_sommerfeld_coefficient_mJ_per_K2_per_mol_of_atoms": 0.31, "density_g_per_cm3": 5.94, "volume_Å3_per_atom": 19.03, "magnetic_order": "none", "formation_energy_with_spin_orbit_eV_per_atom": -0.977, "band_gap_with_spin_orbit_eV": 0.0, "states_at_fermi_level_with_spin_orbit_per_eV_per_atom": 0.13, "dimensions_of_bonding": 2, "is_polar": false, "nearest_neighbours_Å": {"Ni–S": 2.18, "Ta–S": 2.47}, "neighbours": {"Ni": "4 S (2 at 2.18 and 2 at 2.20 Å) and 4 Ta at 3.14 Å [NiS₄ square]", "Ta": "7 S at 2.47 to 2.60 Å and 2 Ni at 3.14 Å", "S1": "1 Ni at 2.20 Å and 2 Ta at 2.49 Å", "S2": "1 Ni at 2.18 Å and 2 Ta at 2.47 Å", "S3": "3 Ta (2 at 2.48 and 1 at 2.60 Å)"}, "shortest_distances_of_other_pairs_Å": {"Ni–Ni": 3.28, "Ta–Ta": 3.28}, "lowest_mixture_of_other_formulas": [{"formula": "Ta2Ni3S8", "space_group": "Pbam", "share_of_atoms": 0.481, "formation_energy_eV_per_atom": -0.875, "structure_is_from": "the Materials Project"}, {"formula": "TaS3", "space_group": "P2_1/m", "share_of_atoms": 0.296, "formation_energy_eV_per_atom": -0.964, "structure_is_from": "the Materials Project"}, {"formula": "TaS2", "space_group": "P6_3/mmc", "share_of_atoms": 0.222, "formation_energy_eV_per_atom": -1.209, "structure_is_from": "the Materials Project"}], "energy_above_that_mixture_meV_per_atom": -6}, "structure": {"cell": {"a": 11.937, "b": 3.279, "c": 9.891, "beta": 117.78}, "sites": [["Ni", "2a", 0, 0, 0], ["Ta", "4i", 0.3177, 0, 0.71], ["S", "4i", 0.0077, 0, 0.2266], ["S", "4i", 0.2069, 0, 0.1184], ["S", "4i", 0.3412, 0, 0.4616]], "relaxed_in": "r²SCAN+rVV10", "before_relaxation": {"source": "a calculated one, made by putting other elements into a structure from the Materials Project or the Crystallography Open Database and relaxing it with the learned potential PET-OMat", "space_group": "C2/m", "cell": {"a": 13.613, "b": 3.296, "c": 10.371, "beta": 122.32}, "sites": [["Ni", "2a", 0, 0, 0], ["Ta", "4i", 0.3223, 0, 0.7102], ["S", "4i", 0.0199, 0, 0.2255], ["S", "4i", 0.1913, 0, 0.1199], ["S", "4i", 0.3292, 0, 0.4637]]}}, "notes_on_the_results": {"notes": ["Through its 4 S, Ni shares edges with 4 Ta. Through its 7 S, Ta shares faces with 2 Ta, and edges with 2 Ni and 2 Ta.", "The strongest bonds, judged by their lengths, form layers, and the shortest contact between those is S–S at 3.39 Å.", "The relaxed crystal is itself among the listed phases, one built by analogy with a form of Ta₂PdS₆.", "No lower state came from starting with parallel or opposed spins.", "It has no gap, as the valence and conduction bands overlap, by at least 0.22 eV.", "With spin–orbit coupling it has no gap, as the valence and conduction bands overlap by at least 0.22 eV. Without it there is none, as they overlap by at least 0.22 eV. The two overlaps come from different k-points, so a change in them needn't all be the coupling's."]}, "run_times": {"relaxation_and_ground_state": ["The learned potential PET-OMat, first guess at the structure, which DFT may not use (9 atoms): 10 s on 4 vCPUs (AMD EPYC).", "r²SCAN+rVV10 single point, 3 runs (9 atoms): from 12 s (225 k-points, light settings) to 16 s (54 k-points, spin-polarised) on 4 vCPUs (AMD EPYC), summing to 40 s.", "r²SCAN+rVV10 single point, 7 runs (light settings): from 6 s (9 atoms, 288 k-points) to 18 s (18 atoms, 144 k-points, spin-polarised) on 16 vCPUs (AMD EPYC), summing to 85 s.", "r²SCAN+rVV10 relaxation, 3 runs (9 atoms): from 11 s (225 k-points, 5 steps) to 19 s (225 k-points, 10 steps) on 16 vCPUs (AMD EPYC), summing to 45 s.", "r²SCAN+rVV10 single point with band energies, 4 runs (9 atoms, 288 k-points): from 8 s (bands at 15 k-points) to 25 s (bands at 1,215 k-points) on 16 vCPUs (AMD EPYC), summing to 55 s.", "r²SCAN+rVV10 single point with density of states (9 atoms, 108 k-points, 864-point k-mesh for the density of states): 7 s on 16 vCPUs (AMD EPYC).", "r²SCAN+rVV10+SOC single point with density of states (9 atoms, 108 k-points, 864-point k-mesh for the density of states): 25 s on 16 vCPUs (AMD EPYC).", "r²SCAN+rVV10+SOC single point with band energies (9 atoms, 108 k-points, bands at 13 k-points): 9 s on 16 vCPUs (AMD EPYC).", "Together these used 64 vCPU-minutes."]}}